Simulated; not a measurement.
{"formula": "ZnScInTe3", "space_group": "Cmcm", "property": "refractive index and optical absorption", "method": {"name": "r²SCAN+rVV10 by independent particles, moved to HSE06's gap, without excitons, local fields, phonons or spin–orbit coupling", "program": "dft", "known_error": "In our tests on 54 crystals with direct gaps over 1.2 eV, it missed the refractive index measured below the gap by 3% on average, while Abbe numbers were about a quarter too high, and absorption near the edge was often only half the measured."}, "notes": ["If p, d or f levels of Te form a band edge, spin–orbit coupling mixes them, which can brighten a weak or forbidden transition, though not one that parity forbids, and can shrink the spread between polarisations.", "The onsets share the error of HSE06's gap. In our tests on 150 semiconductors to which it gave 1 to 4 eV, HSE06 missed the measured gap by 0.3 eV on average, and was up to about 1 eV too narrow in ionic ones.", "Coordinates of k are in the reciprocal axes of the conventional cell.", "The remaining notes are on the crystal's structure and ground state.", "Without spin–orbit coupling, a narrow gap in r²SCAN+rVV10 of a compound of Sb, Te, Hg or Tl can be too wide as well as too narrow."], "caution": "Some of these results are doubtful; see the notes after them.", "values": {"refractive_index_at_long_wavelengths": 3.39, "electronic_permittivity": 11.5, "refractive_index_at_589_nm": 4.32, "refractive_index_at_589_nm_by_polarisation": {"along a": 4.38, "along b": 4.14, "along c": 4.43}, "birefringence_at_long_wavelengths": 0.071, "birefringence_at_589_nm": 0.289, "abbe_number": null, "onset_of_direct_absorption_at_1_per_μm_eV": 1.57, "onset_above_band_gap_eV": 0.45, "onset_of_direct_absorption_at_10_per_μm_eV": 2.12, "direct_absorption_at_589_nm_per_μm": 9.4, "efficiency_of_an_ideal_solar_cell_0.5_μm_thick_by_direct_absorption_percent": 21.4}, "structure": {"cell": {"a": 4.195, "b": 14.911, "c": 11.025}, "sites": [["Zn", "4c", 0, 0.4647, 0.25], ["Sc", "4a", 0, 0, 0], ["In", "4c", 0, 0.7577, 0.25], ["Te", "4c", 0, 0.0752, 0.25], ["Te", "8f", 0, 0.3662, 0.0532]], "relaxed_in": "r²SCAN+rVV10", "starting_structure": "a calculated one from the Open Quantum Materials Database"}, "ground_state": {"method": "r²SCAN+rVV10", "program": "dft", "energy_above_hull_meV_per_atom": 40, "magnetic_order": "none"}, "notes_on_the_results": {"notes": ["Every transition is moved up by 0.39 eV, which makes the least direct gap 1.34 eV, as in HSE06. The band gap in HSE06 is 1.12 eV, and without phonons nothing is absorbed between the two.", "The transition across r²SCAN+rVV10's least direct gap, at a point near k = (0, 0.61, 0), is weak: its Kane energy 2|p|²/m is 0.11 eV, as a mean over polarisations (0.00 along a, 0.32 along b and 0.00 along c). The first transition at that point whose mean Kane energy is 1 eV or more lies 1.09 eV higher.", "Some polarisation reaches 1 per μm at 1.39 eV, and at 1.81 eV all of them do, a spread of 0.42 eV. By axis, it is first reached at 1.81 eV along a, 1.39 eV along b and 1.61 eV along c.", "Up to 8 eV, the mean ε₂, smoothed by 0.1 eV, has a peak of 18 at 3.1 eV.", "Light of 589 nm lies above the direct gap, so the index there is the real part of a complex one, which we haven't tested and which can change fast with the wavelength. The mean index rises by 0.5227 from 656 to 486 nm, for an Abbe number of 6.4, which doesn't count, since the crystal absorbs at or near those wavelengths.", "Sunlight (AM1.5G) offers 43.9 mA/cm² above the band gap of 1.12 eV, of which a film 500 nm thick on a mirror, with no reflection at its front, absorbs 28.5 by direct transitions. With only the radiative loss of a perfect absorber with that gap, a film's efficiency would be 21.4%.", "Spin–orbit coupling, which is left out, narrows the least direct gap by 0.10 eV, and may move the onsets by as much."]}, "run_times": {"this_property": ["HSE06 single point with band energies (12 atoms, 81 k-points, bands at 8 k-points): 50 s on 16 vCPUs (AMD EPYC).", "r²SCAN+rVV10 single point with independent-particle optics (12 atoms, 120 k-points, 60-point k-mesh for the optics, 156 bands, k·p interpolation between the k-points): 85 s on 4 vCPUs (AMD EPYC).", "r²SCAN+rVV10 single point with independent-particle optics (12 atoms, 120 k-points, 1 k-point for the optics, 30 empty bands): 40 s on 4 vCPUs (AMD EPYC).", "Together these used 22 vCPU-minutes."]}}